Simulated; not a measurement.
{"title": "H• breaking the Si–Si dimer bond of (*Si)₂(*SiF)SiF, on Si(100)-(2×1), with one F on each dimer atom", "sort": "a radical's attack on a dimer bond", "process": "chemical etching, by neutral molecules or atoms in a vacuum, with no ions, light or solvent", "equation": "(*Si)₂(*SiF)SiF + H(g) → (*Si)₂SiHF + *SiF•", "notation": "A star marks an atom that is bound to the rest of the solid, a dot a dangling bond, and (g) one molecule or atom in the gas.", "surface": "Si(100)-(2×1), with one F on each dimer atom.", "molecules": ["H, hydrogen atom"], "series": [{"series": "A radical breaks one of a surface atom's bonds (the surface: Si(100)-(2×1), with one F on each dimer atom; the site: 1; the bond: to *SiF (a dimer bond); the atom's end groups: F; the atom's bonds to the solid: 3; the atom that the radical attacks: the reacting one)", "what_changes": "the etchant", "here": "H"}, {"series": "A radical breaks one of a surface atom's bonds (the etchant: H; the surface: Si(100)-(2×1), with one F on each dimer atom; the site: 1; the atom's end groups: F; the atom's bonds to the solid: 3; the atom that the radical attacks: the reacting one; the kind of bond: one to the solid)", "what_changes": "the bond", "here": "to *SiF (a dimer bond)"}, {"series": "A radical breaks one of a surface atom's bonds (the etchant: H; the atom's end groups: F; the atom's bonds to the solid: 3; the atom that the radical attacks: the reacting one; the kind of bond: one to the solid)", "what_changes": "the surface and its site, and where an atom has unlike bonds the one that breaks", "here": "Si(100)-(2×1), with one F on each dimer atom; site 1; (*Si)₂(*SiF)SiF; bond to *SiF (a dimer bond)"}, {"series": "A radical breaks one of a surface atom's bonds (the etchant: H; the surface: Si(100)-(2×1), with one F on each dimer atom; the site: 1; the atom's end groups at first: F; the atom that the radical attacks: the reacting one; the kind of bond: one to the solid; the earlier steps' gas: F₂)", "what_changes": "the number of earlier steps on that atom, and where an atom has unlike bonds the one that breaks", "here": "0, (*Si)₂(*SiF)SiF, bond to *SiF (a dimer bond)"}, {"series": "A radical breaks one of a surface atom's bonds (the etchant: H; the surface: Si(100)-(2×1), with one X on each dimer atom; the site: 1; the bond: to *SiX (a dimer bond); the atom's end groups: X; the atom's bonds to the solid: 3; the atom that the radical attacks: the reacting one)", "what_changes": "the halogen X", "here": "F"}], "method": {"slab": "The slab was cut from the bulk crystal, with 7 atomic layers and an H-capped back. The lowest 2 layers and their H are held. For this record DFT relaxed all but the 32 held atoms of the slab's 80 (Si₅₆H₁₆F₈), in a periodic cell of 10.87 by 10.87 Å at 90° (1.18 nm²) that is 25 Å high.", "dft": "Plane-wave PAW DFT, with a cutoff of 570 eV (around which the plane waves fade out), a 2×2 mesh of k-points shifted from Γ by 0.5 and 0.5 of a step, Gaussian smearing of 0.01 eV and a dipole correction. Each gas is one molecule in a box, at the same cutoff. Structures were converged on r²SCAN+rVV10's own forces, to 0.03 eV/Å unless a doubt says otherwise, by our optimiser, in which a learned potential only chooses the next point. Each energy is then a single point with a search for lower electronic states, magnetic ones included. The values in HSE06-D3(BJ), rev-vdW-DF2, RPBE and ωB97M-V are such single points on r²SCAN+rVV10's structures, and not those methods' own minima or saddles. RPBE has no dispersion term, so can put a state that dispersion binds, as it does a large adsorbed molecule, far too high.", "search": "Paths were searched with the potential PET-MAD (PET-MAD-S 1.6, learned from r²SCAN without spin), with D3(BJ) added. From 1 choice of reacting atoms it relaxed 96 poses with the bonds half made, tried to climb from 5 of them to saddles, and drove the bonds from 26 other starts, and found 1 path. The lowest paths, if any, were then tried in DFT. A lower path, or another reaction altogether, may exist. Any barrier between the gas and the path's start wasn't searched for in DFT. Beside those counts, a second search from 23 new starts, with another learned potential, offered DFT no further path. Paths that begin after some other reaction were refused. The lowest product was also sought by a second search, from new starts. Products with no other broken bond were also sought from every side of the bond. The searches for paths gave DFT none of this step. In a further try DFT led the etchant to the bond along 5 open lines, which PET-MAD had helped to choose. On a line, one of the etchant's atoms was held near points 0.2 Å apart while the rest relaxed roughly, and was then let go. Saddles were sought freely from the humps of any line that ended as asked. Of 5 starts, 5 gave the step's new bonds with no other change, and none took the etchant to another atom or bond. The path that is given came from that try.", "clusters": "A value “on a cluster” is the slab's in ωB97M-V, plus the named method's less ωB97M-V's on H13F2Si9, which is cut from each structure around the reacting atoms, with H on its 12 cut bonds. A gas is its own cluster. Those runs are the DFT code's, all-electron and scalar-relativistic, with the functionals in x2c-TZVPPall with added diffuse functions, and with no counterpoise correction. CCSD(T) is on restricted Hartree–Fock orbitals, with a frozen core and frozen natural orbitals, in x2c-TZVPPall, and MP2 adds the step to x2c-QZVPPall with diffuse functions, without extrapolating. Whatever the cluster leaves out, such as most of a molecule's binding by dispersion, stays the hybrid's. As a test of the cut, the change from r²SCAN+rVV10 to ωB97M-V in the reaction energy differs by 0.01 eV between cluster and slab, or 1% of that value.", "zero_point_terms": "They are harmonic, from the vibrations of 9 atoms at and around the reacting bonds, with all the others held.", "warnings": "The optimiser's points go through the program's interface for dynamics, which can warn of a trajectory's energy whenever the search jumps to an unrelated structure. A real change of electronic state at a given structure shows against its single point, and is then listed as a doubt."}, "known_errors": ["For five abstractions of H from silanes and germane by H or Br atoms in the gas, whose measured activation energies are 0.03 to 0.22 eV, r²SCAN+rVV10 and HSE06-D3(BJ) gave no barrier, and CCSD(T) on r²SCAN+rVV10's paths was 67% too low, so all missed our mark. The highest step of one atom's removal didn't predict the measured activation energies of eight whole etches of Si and SiO₂, and missed our mark. Three of those, all by halogens or their atoms, had a stage for which no path to a stable product was found, and the other five were off by 0.8 eV on average (about 80%).", "In a random 44 steps with a whole barrier, a harder search from another seed moved that by a mean 0.04 eV (3%), and lowered no highest saddle by over 0.05 eV, but in two it found only a barrier 0.3 or 0.5 eV (5 or 48%) higher. Of eight with a partial or stray path, it lowered one by 1.05 eV (75% of those barriers' mean). Of 11 with no barrier, it gave a saddle in one. ", "Energies are electronic ones, extrapolated to no smearing, with no zero-point, thermal or entropy terms and no spin–orbit coupling. They hold for this slab and coverage, and the slab's size wasn't varied for this case."], "doubts": ["Semilocal DFT spreads an unpaired electron too widely, which usually lowers a radical's barriers, and can remove them."], "reacting_bonds": {"mechanism_searched": "The radical binds to the reacting Si atom, and the bond parts. An attack on the bond's other atom is another step.", "site_and_mechanism": "directly", "bonds_to_form": ["Si49–H81"], "bonds_to_break": ["Si49–Si52"]}, "outcome": "No barrier was found along this path. DFT followed it to the reacted state. It starts 0.06 eV below the reactants apart, with the gas's nearest atom 2.7 Å from one of the surface's. The etchant was led in along one line, and was let go 1.9 Å from the atom at which it was aimed. From any point to a later one the energy rose by no more than 0.01 eV. A free etchant may well be drawn to another atom first.", "values": [{"quantity": "barrier from the path's start to its end", "definition": "No saddle was found, in r²SCAN+rVV10. The other methods didn't test that.", "eV": {"r²SCAN+rVV10": 0.0}}, {"quantity": "reaction energy", "definition": "The energy of the path's end less that of the reactants apart. It's negative where the step releases energy. The product is the minimum in which this path ends, and may not be the lowest.", "eV": {"r²SCAN+rVV10": -1.46, "CCSD(T) on a cluster": -1.37, "HSE06-D3(BJ)": -1.37, "rev-vdW-DF2": -1.5, "RPBE": -1.17, "ωB97M-V": -1.41}, "agreement": "The slab's 4 methods with dispersion agree on the sign, and span 0.13 eV, or 9% of r²SCAN+rVV10's value. RPBE, without dispersion, has the same sign as r²SCAN+rVV10.", "zero_point_term_to_add_eV": {"r²SCAN+rVV10": 0.2}}], "notes": ["A separate search over sites and conformers found no product of this equation alone that lies more than 0.05 eV below this path's."], "states": {"about": "All of these are r²SCAN+rVV10's, unless a key names another method. An atom's number is its place in the cell, and a bonded neighbour is any atom within about 1.3 times the sum of the covalent radii, which at a saddle can be a mere contact. Energies count from the surface before the step, with any arriving gas far away. Stiff vibrations are the harmonic ones above 1300 cm⁻¹, of the atoms around the reacting bonds alone. Bader's charges are left out where their basins were doubtful, and on a slab with covalent bonds between like atoms, where their signs can mislead. Löwdin's are on another scale, and are too positive by the electrons that their orbitals miss, as their mean shows. Atoms' moments are Hirshfeld's. A slab's gap and edges are those of the whole thin slab at its k-points, surface states and underside included, so they aren't the material's own. Those points omit Γ, so they can overstate even the slab's gap, and serve only to compare states. The dipole is the whole cell's, and is positive where its positive end is on top.", "in_order": [{"state": "the surface before the step", "is": "a minimum", "lengths_Å": {"Si49–Si52": 2.42}, "bonded_neighbours_Å": {"Si49": "F73 1.60, Si48 2.35, Si41 2.35, Si52 2.42", "Si52": "F76 1.60, Si43 2.35, Si44 2.35, Si49 2.42"}, "loewdin_charges_e": {"Si49": 0.69, "Si52": 0.69, "mean of all atoms": 0.04}, "gap_eV": {"r²SCAN+rVV10": 1.42, "HSE06-D3(BJ)": 1.88}, "band_edges_from_the_vacuum_eV": {"r²SCAN+rVV10": {"highest_filled": -6.74, "lowest_empty": -5.32}, "HSE06-D3(BJ)": {"highest_filled": -7.12, "lowest_empty": -5.24}}, "dipole_e_Å": -1.01}, {"state": "the arriving gas", "is": "an atom of H", "bonded_neighbours_Å": {"H81": "none"}, "loewdin_charges_e": {"H81": 0.0, "mean of all atoms": 0.0}, "moments_muB": {"molecule": 1.0, "H81": 1.0}}, {"state": "the path's start", "is": "no minimum, but the outer end of the line along which the etchant was led", "energy_eV": -0.06, "lengths_Å": {"Si49–H81": 3.67, "Si49–Si52": 2.42}}, {"state": "the path's end", "is": "a minimum", "energy_eV": -1.46, "lengths_Å": {"Si49–H81": 1.48, "Si49–Si52": 3.53}, "stiff_vibrations_per_cm": [2196], "bonded_neighbours_Å": {"Si49": "H81 1.48, F73 1.62, Si48 2.35, Si41 2.35", "Si52": "F76 1.60, Si44 2.33, Si43 2.33", "H81": "Si49 1.48"}, "loewdin_charges_e": {"Si49": 0.79, "Si52": 0.69, "H81": -0.06, "mean of all atoms": 0.04}, "moments_muB": {"cell": 1.0, "Si52": 0.5}, "gap_eV": {"r²SCAN+rVV10": 1.22, "HSE06-D3(BJ)": 1.6}, "dipole_e_Å": -0.89}]}, "structures": {"about": "Positions in Å of the reacting groups and the atoms that hold them, with the vacuum along +z. The minima and saddles are r²SCAN+rVV10's. The slab is periodic in its plane, so two bonded atoms may be printed a cell apart.", "the path's start": "Si41 4.13 6.74 13.73; Si43 4.02 1.41 13.73; Si44 6.74 4.13 13.73; Si48 1.41 4.02 13.73; Si49 3.22 4.93 14.93; Si52 4.93 3.22 14.93; F73 2.83 5.32 16.43; F76 5.32 2.83 16.43; H81 4.88 5.55 18.15", "the path's end": "Si41 4.13 6.75 13.73; Si43 4.01 1.37 13.71; Si44 6.78 4.14 13.71; Si48 1.41 4.02 13.73; Si49 2.66 5.49 15.07; Si52 5.15 3.00 14.92; F73 1.56 6.59 15.55; F76 5.63 2.52 16.36; H81 3.24 4.92 16.31"}, "run_times": ["search for the step's paths with the learned potential PET-MAD and D3(BJ), 2 runs (81 atoms): 2,157 to 4,546 s each on 16 vCPUs (AMD EPYC).", "starts for a second search with the learned potential PET-MAD and D3(BJ), 2 runs (81 atoms): 168 to 179 s each on 8 vCPUs (AMD EPYC).", "searches for saddles and their ends with a learned potential, and not DFT, 2 runs (81 atoms): 18 to 26 s each on one shared H100.", "r²SCAN+rVV10 relaxation, with the learned potential PET-MAD choosing the steps, 10 runs (80 to 81 atoms): 30 to 491 s each on 16 vCPUs (AMD EPYC, Intel Xeon).", "r²SCAN+rVV10 single point, with a search for lower electronic states, 12 runs (80 to 81 atoms): 48 to 293 s each on 16 vCPUs (AMD EPYC, Intel Xeon).", "r²SCAN+rVV10 relaxation of a molecule in the DFT code, with the learned potential PET-MAD choosing the steps (1 atoms): 28 s on 8 vCPUs (AMD EPYC).", "r²SCAN+rVV10 single point of a molecule in the DFT code, with a search for lower electronic states (1 atoms): 33 s on 8 vCPUs (AMD EPYC).", "r²SCAN+rVV10 search for saddles and their ends in the DFT code, with the learned potential PET-MAD choosing the steps (81 atoms): 2,675 s on 16 vCPUs (AMD EPYC).", "search for the lowest product with the learned potential PET-MAD and D3(BJ), 2 runs (81 atoms): 155 to 336 s each on 16 vCPUs (AMD EPYC).", "rev-vdW-DF2 single point of a molecule in the DFT code, with a search for lower electronic states (1 atoms): 14 s on 8 vCPUs (AMD EPYC).", "RPBE single point of a molecule in the DFT code, with a search for lower electronic states (1 atoms): 9 s on 8 vCPUs (AMD EPYC).", "HSE06-D3(BJ) single point of a molecule in the DFT code, with a search for lower electronic states (1 atoms): 10 s on 8 vCPUs (AMD EPYC).", "rev-vdW-DF2 single point, with a search for lower electronic states, 5 runs (80 to 81 atoms): 30 to 66 s each on 16 vCPUs (AMD EPYC).", "RPBE single point, with a search for lower electronic states, 5 runs (80 to 81 atoms): 25 to 61 s each on 16 vCPUs (AMD EPYC).", "HSE06-D3(BJ) single point, with a search for lower electronic states, 4 runs (80 to 81 atoms): 14 to 21 s each on one H200.", "r²SCAN+rVV10 force constants by finite differences in the DFT code, 6 runs (80 to 81 atoms): 219 to 1,083 s each on 16 vCPUs (AMD EPYC).", "r²SCAN+rVV10 force constants by finite differences in the DFT code (1 atoms): 32 s on 8 vCPUs (AMD EPYC).", "ωB97M-V single point, with a search for lower electronic states, 4 runs (80 to 81 atoms): 35 to 37 s each on one H200.", "ωB97M-V single point of a molecule in the DFT code, with a search for lower electronic states (1 atoms): 30 s on 8 vCPUs (AMD EPYC).", "HSE06-D3(BJ) single point, with a search for lower electronic states (80 atoms): 17 s on one H100.", "search for open lines to the bond with the learned potential PET-MAD and D3(BJ) (81 atoms): 235 s on 16 vCPUs (AMD EPYC).", "r²SCAN+rVV10 search for a direct attack in the DFT code, with the learned potential PET-MAD choosing the steps, 5 runs (81 atoms): 847 to 3,259 s each on 16 vCPUs (AMD EPYC, Intel Xeon).", "first guesses at the step's saddles with the learned potential PET-MAD and D3(BJ) (81 atoms): 207 s on 16 vCPUs (AMD EPYC).", "relaxations with a learned potential, and not DFT (81 atoms): 20 s on one shared H100.", "checks of the proposed structures with the learned potential PET-MAD and D3(BJ) (81 atoms): 21 s on 8 vCPUs (AMD EPYC).", "search for an intact product with the learned potential PET-MAD and D3(BJ) (81 atoms): 289 s on 16 vCPUs (Intel Xeon).", "rev-vdW-DF2 single points on 2 structures in the DFT code, with a search for lower electronic states (81 atoms): 140 s on 16 vCPUs (Intel Xeon).", "RPBE single points on 2 structures in the DFT code, with a search for lower electronic states (81 atoms): 109 s on 16 vCPUs (AMD EPYC).", "HSE06-D3(BJ) single points on 2 structures in the DFT code, with a search for lower electronic states (81 atoms): 959 s on 16 vCPUs (Intel Xeon).", "ωB97M-V single points on 2 structures in the DFT code, with a search for lower electronic states (81 atoms): 2,589 s on 16 vCPUs (AMD EPYC).", "single points of a molecule or a capped cluster in HSE06-D3(BJ), ωB97M-V, r²SCAN+rVV10, in a triple-zeta basis, in the DFT code, 4 runs (1 to 24 atoms): 4 to 115 s each on 8 vCPUs (AMD EPYC, Intel Xeon).", "CCSD(T) of a molecule or a capped cluster in a triple-zeta basis, with MP2 in a quadruple-zeta one, in the DFT code, 3 runs (23 to 24 atoms): 179 to 855 s each on 32 vCPUs (Intel Xeon).", "CCSD(T) of a molecule or a capped cluster in a triple-zeta basis, with MP2 in a quadruple-zeta one, in the DFT code (1 atoms): 3 s on 8 vCPUs (AMD EPYC)."]}